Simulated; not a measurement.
{"formula": "Ti6CN2", "space_group": "P4_2/mnm", "property": "surface energy and work function", "of": {"face": "(1 0 0)", "termination": "3 Ti, with CN2 at 1.00 Å beneath it as cut"}, "method": {"name": "r²SCAN on a slab", "program": "dft", "known_error": "In our r²SCAN tests, work functions were 0.2 eV too low on average and up to 0.7 (37 faces of 16 crystals), and five elements' mean surface energies within 21% of measurement; compounds' are untested."}, "notes": ["The surface stress is rough: in our test on one face of a metal, it went from 0.8 to 1.9 N/m with the mesh and the thickness.", "The cut breaks 52.7 Ti–Ti (2.92 to 2.97 Å), 8.8 Ti–N (2.08 Å) and 4.4 Ti–C (2.09 Å) bonds per nm², for the two new faces together.", "The slab is bare and stoichiometric. A learned potential (PET-OMat) chose its cut and starting positions, from which r²SCAN relaxed it. A reconstruction may have been missed, and no other thickness was tried."], "structure": {"cell": {"a": 4.958, "c": 9.179}, "sites": [["Ti", "4f", 0.2983, 0.2983, 0], ["Ti", "8j", 0.2972, 0.2972, 0.3302], ["C", "2a", 0, 0, 0], ["N", "4e", 0, 0, 0.3344]], "relaxed_in": "r²SCAN", "starting_structure": "a calculated one from the Alexandria database", "slab": {"atoms": 54, "thickness_A": 14.9, "surface_cell": {"a": 4.96, "b": 9.18, "gamma": 90.0}}}, "values": {"surface_energy_J_per_m2": 3.0, "work_function_eV": 3.24, "tensile_surface_stress_averaged_over_directions_N_per_m": 4.1, "outer_atoms_move_out_from_slab_middle_A": {"Ti": -0.26}}, "ground_state": {"method": "r²SCAN", "program": "dft", "energy_above_hull_meV_per_atom": 0, "magnetic_order": "none"}, "run_times": {"this_property": ["The learned potential PET-OMat, first guess at the structure, which DFT may not use (18 atoms): 8 s on 4 vCPUs (Intel Xeon).", "The learned potential PET-OMat, screening and relaxations of candidate slabs, 4 runs (at most 112 atoms): from 79 s (1 face) to 5.5 min (12 faces) on 16 vCPUs (AMD EPYC), summing to 10 min.", "r²SCAN relaxation in a fixed cell, 3 runs (cell with vacuum): from 36 s (36 atoms, 64 k-points, 5 steps) to 96 s (54 atoms, 32 k-points, 6 steps) on 16 vCPUs (AMD EPYC), summing to 3.2 min.", "r²SCAN single point, 6 runs: from 16 s (18 atoms, 968 k-points) to 97 s (54 atoms, 66 k-points, cell with vacuum) on 16 vCPUs (AMD EPYC), summing to 4.2 min.", "Together these used 4.8 vCPU-hours.", "These runs were for 3 cuts of its faces together."]}}